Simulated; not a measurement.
{"formula": "Ra2AlAmO5", "space_group": "P2_1", "property": "electric field gradients and quadrupole couplings", "method": {"name": "r²SCAN", "program": "dft", "known_error": "In our tests on 74 crystals, none a known magnet or with a U, 83 quadrupole couplings lay typically 10% from the measured ones, but small ones can be far off, and in four salts with nearly degenerate d orbitals Fe's Mössbauer splittings were mostly 1.6 to 3 times too large."}, "notes": ["The gradients are for atoms at rest. Vzz is the tensor's principal value of largest size. A coupling is the size of eQVzz/h, for the isotope's tabulated quadrupole moment Q (Stone, IAEA, INDC(NDS)-0833, 2021). A site's number counts its element's sites in the structure's order.", "Spin–orbit coupling is left out, which can move the gradients at and beside Am. In our tests it moved some heavy elements' by next to nothing, and Bi's in Bi₂Se₃ by over half.", "We haven't compared a gradient at Ra1 and Ra2 with measurement, so the known error doesn't cover it.", "The gradients are those of the magnetic state, whose order, uneven filling of the orbitals or slight distortion can give a site a gradient or an asymmetry that the structure's symmetry forbids. Where it makes a site's atoms differ, the largest is given. An NQR line leaves out the hyperfine field of that order, which would split it.", "The remaining notes are on the crystal's structure and ground state.", "Nearly all the compounds of Am and Ra from which the hull is built are copies of like elements' compounds, so a missing competing phase is likelier than usual.", "A partly filled 5f shell has several states in r²SCAN, and a calculation can end in one that is up to 0.1 eV per atom above the lowest, with another gap and another ranking of the magnetic orders. In our tests against measurement, r²SCAN bound trivalent americium too weakly, by about 0.8 eV for each Am atom, and tetravalent by 0.4. So it can make americium divalent where it really isn't.", "The ground state's moments on americium are the spins alone, without the orbital moments that spin–orbit coupling brings. In trivalent americium, the usual kind, the orbital moment cancels the spin, so americium may really have no moment.", "r²SCAN puts the filled 5f levels of americium too high and the empty ones too low, so the real gap may be much wider than r²SCAN's, as it was by 1.5 to 2 eV in our tests of three dioxides.", "The ground state's two gaps alone don't show whether spin–orbit coupling has inverted the bands.", "With spin–orbit coupling a gap in r²SCAN is usually too narrow, unless the bands are inverted, so it needn't be nearer the real one than the gap without.", "r²SCAN can choose the wrong magnetic order, or give one to a crystal that really has none."], "caution": "Some of these results are doubtful; see the notes after them.", "structure": {"cell": {"a": 7.433, "b": 6.173, "c": 7.628, "beta": 116.93}, "sites": [["Ra", "2a", 0.1236, -0.0008, 0.3844], ["Ra", "2a", 0.3313, 0.5, 0.1318], ["Al", "2a", 0.1661, 0.9973, 0.8389], ["Am", "2a", 0.3937, 0.4999, 0.6478], ["O", "2a", 0.0952, 0.4973, 0.327], ["O", "2a", 0.2367, -0.0045, 0.0928], ["O", "2a", 0.2664, 0.763, 0.7762], ["O", "2a", 0.2672, 0.2296, 0.7783], ["O", "2a", 0.5005, 0.7559, 0.4957]], "relaxed_in": "r²SCAN", "starting_structure": "a guess, made by putting other elements into another crystal's structure, with its cell estimated from like compounds, by learned potentials and a fit to DFT's volumes"}, "values": {"sites": {"Ra1": {"Vzz_1e21_V_per_m2": 19.7, "asymmetry": 0.71}, "Ra2": {"Vzz_1e21_V_per_m2": 30.8, "asymmetry": 0.89}, "Al": {"Vzz_1e21_V_per_m2": -1.3, "asymmetry": 0.45, "Vzz_axis": "at 20° to its shortest bond (to O)", "isotope": "27Al", "quadrupole_coupling_size_MHz": 4.6, "highest_NQR_line_MHz": 1.33}, "Am": {"Vzz_1e21_V_per_m2": null}, "O1": {"Vzz_1e21_V_per_m2": 1.71, "asymmetry": 0.56, "isotope": "17O", "quadrupole_coupling_size_MHz": 1.06, "highest_NQR_line_MHz": 0.302}, "O2": {"Vzz_1e21_V_per_m2": 1.31, "asymmetry": 0.74, "isotope": "17O", "quadrupole_coupling_size_MHz": 0.809, "highest_NQR_line_MHz": 0.223}, "O3": {"Vzz_1e21_V_per_m2": -1.14, "asymmetry": 0.77, "isotope": "17O", "quadrupole_coupling_size_MHz": 0.706, "highest_NQR_line_MHz": 0.194}, "O4": {"Vzz_1e21_V_per_m2": -0.9, "asymmetry": 0.6, "isotope": "17O", "quadrupole_coupling_size_MHz": 0.556, "highest_NQR_line_MHz": 0.157}, "O5": {"Vzz_1e21_V_per_m2": 1.11, "asymmetry": 0.48, "isotope": "17O", "quadrupole_coupling_size_MHz": 0.69, "highest_NQR_line_MHz": 0.199}}}, "ground_state": {"method": "r²SCAN", "program": "dft", "energy_above_hull_meV_per_atom": 0, "magnetic_order": "ferromagnetic", "kind_of_order_is_decided_in_this_method": false}, "notes_on_the_results": {"notes": ["In 10²¹ V/m², Vzz comes out as −30.1 (asymmetry 0.97) at Am. That isn't given as a value, since the f shell may be partly filled, and this calculation can't be relied on for which of its orbitals are filled.", "By Löwdin's projections, Al's p orbital along the axis of Vzz holds 0.45 electrons, and the two across it 0.44 each on average. These counts move charge from anions to cations, so they compare only between sites with like neighbours, and to about 0.03 electron. In our tests an imbalance of under 0.2 electron followed the gradient poorly.", "Where the asymmetry is near 1, Vzz's sign and axis say little.", "The remaining notes are on the crystal's structure and ground state.", "The crystal's relaxation moved far from the starting structure.", "The magnetic order is undecided, since the lowest states are too close to rank with confidence."]}, "run_times": {"this_property": ["r²SCAN single point with electric field gradients (18 atoms, 120 k-points, spin-polarised): 3.2 min on 16 vCPUs (Intel Xeon).", "r²SCAN single point (18 atoms, 120 k-points, spin-polarised): 2.5 min on 16 vCPUs (Intel Xeon).", "Together these used 92 vCPU-minutes."]}}